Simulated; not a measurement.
{"formula": "Pb4IF7", "space_group": "Cmcm", "property": "infrared spectrum", "method": {"name": "r²SCAN, from the harmonic vibrations at Γ and the Born charges", "program": "dft", "known_error": "In our tests of r²SCAN on 200 measured infrared and Raman lines of 41 crystals, half of the frequencies were within 1.6% and nine in ten within 7%, soft ones worst, but no intensity was compared with a measurement."}, "notes": ["By symmetry, the optical modes are 10Ag + 11B1g + 5B2g + 10B3g, seen in Raman spectra alone; 10B1u + 10B2u + 9B3u, seen in infrared spectra alone; and 4Au, seen in neither.", "Only a few kinds of bond are examined in naming a mode's motion, so it may also stretch others.", "The lines are at their harmonic, transverse frequencies, and a negative one is imaginary. Stability away from Γ wasn't calculated. Intensities are areas, averaged over directions and for a mole of the formula as it's written. A relative one has the largest as 100, and is null where symmetry forbids the line. Brackets give the direction of the field that is absorbed. Only the main shares of the kinetic energy are given.", "The values leave out spin–orbit coupling.", "The remaining notes are on the crystal's structure and ground state.", "Without spin–orbit coupling, the gap in r²SCAN of a halide of Tl or Pb is typically about 10% too narrow.", "With spin–orbit coupling a gap in r²SCAN is usually too narrow, so it needn't be nearer the real one than the gap without."], "caution": "Some of these results are doubtful; see the notes after them.", "values": {"infrared_active_lines": 29, "strongest_line_cm-1": null, "as_calculated_for_the_unstable_structure": {"strongest_line_cm-1": 207, "its_intensity_km_per_mol": 1059, "total_intensity_km_per_mol": 4208, "highest_polar_longitudinal_frequency_cm-1": 376, "lines": [{"frequency_cm-1": -35, "symmetry": "B1u (∥ c)", "relative_intensity": 21, "raman_active": false, "kinetic_energy": "Pb 79%, F 17%"}, {"frequency_cm-1": 20, "symmetry": "B3u (∥ a)", "relative_intensity": 22, "raman_active": false, "kinetic_energy": "Pb 69%, I 18%"}, {"frequency_cm-1": 22, "symmetry": "B1g", "relative_intensity": null, "raman_active": true, "kinetic_energy": "Pb 90%"}, {"frequency_cm-1": 35, "symmetry": "B3g", "relative_intensity": null, "raman_active": true, "kinetic_energy": "Pb 84%"}, {"frequency_cm-1": 36, "symmetry": "B1g", "relative_intensity": null, "raman_active": true, "kinetic_energy": "Pb 87%"}, {"frequency_cm-1": 38, "symmetry": "B2u (∥ b)", "relative_intensity": 12, "raman_active": false, "kinetic_energy": "I 50%, Pb 47%"}, {"frequency_cm-1": 41, "symmetry": "B3g", "relative_intensity": null, "raman_active": true, "kinetic_energy": "Pb 94%"}, {"frequency_cm-1": 44, "symmetry": "B1g", "relative_intensity": null, "raman_active": true, "kinetic_energy": "Pb 97%"}, {"frequency_cm-1": 49, "symmetry": "B1u (∥ c)", "relative_intensity": 2, "raman_active": false, "kinetic_energy": "I 50%, Pb 47%"}, {"frequency_cm-1": 50, "symmetry": "B3u (∥ a)", "relative_intensity": 1, "raman_active": false, "kinetic_energy": "I 68%, Pb 29%"}, {"frequency_cm-1": 50, "symmetry": "Ag", "relative_intensity": null, "raman_active": true, "kinetic_energy": "Pb 65%, I 33%"}, {"frequency_cm-1": 52, "symmetry": "B1u (∥ c)", "relative_intensity": 2, "raman_active": false, "kinetic_energy": "Pb 65%, I 32%"}, {"frequency_cm-1": 55, "symmetry": "Ag", "relative_intensity": null, "raman_active": true, "kinetic_energy": "I 60%, Pb 39%"}, {"frequency_cm-1": 60, "symmetry": "B2u (∥ b)", "relative_intensity": 2, "raman_active": false, "kinetic_energy": "Pb 74%, I 25%"}, {"frequency_cm-1": 64, "symmetry": "Ag", "relative_intensity": null, "raman_active": true, "kinetic_energy": "Pb 83%"}, {"frequency_cm-1": 70, "symmetry": "B3g", "relative_intensity": null, "raman_active": true, "kinetic_energy": "I 79%, Pb 16%"}, {"frequency_cm-1": 70, "symmetry": "B1g", "relative_intensity": null, "raman_active": true, "kinetic_energy": "I 98%"}, {"frequency_cm-1": 77, "symmetry": "B3u (∥ a)", "relative_intensity": 16, "raman_active": false, "kinetic_energy": "Pb 72%, F 26%"}, {"frequency_cm-1": 79, "symmetry": "B3g", "relative_intensity": null, "raman_active": true, "kinetic_energy": "Pb 72%, I 19%"}, {"frequency_cm-1": 80, "symmetry": "Ag", "relative_intensity": null, "raman_active": true, "kinetic_energy": "Pb 97%"}, {"frequency_cm-1": 84, "symmetry": "B2u (∥ b)", "relative_intensity": 1, "raman_active": false, "kinetic_energy": "Pb 97%"}, {"frequency_cm-1": 88, "symmetry": "B1u (∥ c)", "relative_intensity": 20, "raman_active": false, "kinetic_energy": "Pb 78%, F 22%"}, {"frequency_cm-1": 90, "symmetry": "B1g", "relative_intensity": null, "raman_active": true, "kinetic_energy": "Pb 85%, F 15%"}, {"frequency_cm-1": 95, "symmetry": "B3g", "relative_intensity": null, "raman_active": true, "kinetic_energy": "Pb 75%, F 25%"}, {"frequency_cm-1": 95, "symmetry": "B3u (∥ a)", "relative_intensity": 25, "raman_active": false, "kinetic_energy": "Pb 72%, F 28%"}, {"frequency_cm-1": 98, "symmetry": "B1u (∥ c)", "relative_intensity": 32, "raman_active": false, "kinetic_energy": "F 82%, Pb 17%"}, {"frequency_cm-1": 99, "symmetry": "B2g", "relative_intensity": null, "raman_active": true, "kinetic_energy": "F 100%"}, {"frequency_cm-1": 102, "symmetry": "B2u (∥ b)", "relative_intensity": 0, "raman_active": false, "kinetic_energy": "Pb 85%"}, {"frequency_cm-1": 103, "symmetry": "Au", "relative_intensity": null, "raman_active": false, "kinetic_energy": "F 100%"}, {"frequency_cm-1": 111, "symmetry": "B3u (∥ a)", "relative_intensity": 26, "raman_active": false, "kinetic_energy": "Pb 56%, F 44%"}, {"frequency_cm-1": 117, "symmetry": "B3g", "relative_intensity": null, "raman_active": true, "kinetic_energy": "F 84%, Pb 15%"}, {"frequency_cm-1": 117, "symmetry": "Ag", "relative_intensity": null, "raman_active": true, "kinetic_energy": "Pb 99%"}, {"frequency_cm-1": 122, "symmetry": "B1g", "relative_intensity": null, "raman_active": true, "kinetic_energy": "F 90%", "motion": "stretches Pb–F"}, {"frequency_cm-1": 126, "symmetry": "B1u (∥ c)", "relative_intensity": 3, "raman_active": false, "kinetic_energy": "F 97%"}, {"frequency_cm-1": 128, "symmetry": "B1g", "relative_intensity": null, "raman_active": true, "kinetic_energy": "F 90%"}, {"frequency_cm-1": 133, "symmetry": "B1u (∥ c)", "relative_intensity": 21, "raman_active": false, "kinetic_energy": "F 74%, Pb 25%"}, {"frequency_cm-1": 144, "symmetry": "B2g", "relative_intensity": null, "raman_active": true, "kinetic_energy": "F 100%", "motion": "stretches Pb–F"}, {"frequency_cm-1": 147, "symmetry": "B3u (∥ a)", "relative_intensity": 16, "raman_active": false, "kinetic_energy": "F 94%", "motion": "stretches Pb–F"}, {"frequency_cm-1": 154, "symmetry": "B3g", "relative_intensity": null, "raman_active": true, "kinetic_energy": "F 82%, Pb 18%", "motion": "stretches Pb–F"}, {"frequency_cm-1": 159, "symmetry": "B1g", "relative_intensity": null, "raman_active": true, "kinetic_energy": "F 97%", "motion": "stretches Pb–F"}, {"frequency_cm-1": 174, "symmetry": "B3g", "relative_intensity": null, "raman_active": true, "kinetic_energy": "F 76%, Pb 24%", "motion": "stretches Pb–F"}, {"frequency_cm-1": 179, "symmetry": "B2u (∥ b)", "relative_intensity": 3, "raman_active": false, "kinetic_energy": "F 98%"}, {"frequency_cm-1": 180, "symmetry": "B1g", "relative_intensity": null, "raman_active": true, "kinetic_energy": "F 83%, Pb 17%"}, {"frequency_cm-1": 184, "symmetry": "B1u (∥ c)", "relative_intensity": 4, "raman_active": false, "kinetic_energy": "F 92%", "motion": "stretches Pb–F"}, {"frequency_cm-1": 188, "symmetry": "Ag", "relative_intensity": null, "raman_active": true, "kinetic_energy": "F 98%", "motion": "stretches Pb–F"}, {"frequency_cm-1": 190, "symmetry": "B2g", "relative_intensity": null, "raman_active": true, "kinetic_energy": "F 100%", "motion": "stretches Pb–F"}, {"frequency_cm-1": 190, "symmetry": "Au", "relative_intensity": null, "raman_active": false, "kinetic_energy": "F 100%", "motion": "stretches Pb–F"}, {"frequency_cm-1": 194, "symmetry": "B3u (∥ a)", "relative_intensity": 1, "raman_active": false, "kinetic_energy": "F 88%"}, {"frequency_cm-1": 200, "symmetry": "Au", "relative_intensity": null, "raman_active": false, "kinetic_energy": "F 100%", "motion": "stretches Pb–F"}, {"frequency_cm-1": 207, "symmetry": "B3u (∥ a)", "relative_intensity": 2, "raman_active": false, "kinetic_energy": "F 93%", "motion": "stretches Pb–F"}, {"frequency_cm-1": 207, "symmetry": "B2u (∥ b)", "relative_intensity": 100, "raman_active": false, "kinetic_energy": "F 88%", "motion": "stretches Pb–F"}, {"frequency_cm-1": 236, "symmetry": "B1u (∥ c)", "relative_intensity": 3, "raman_active": false, "kinetic_energy": "F 99%", "motion": "stretches Pb–F"}, {"frequency_cm-1": 247, "symmetry": "Ag", "relative_intensity": null, "raman_active": true, "kinetic_energy": "F 97%", "motion": "stretches Pb–F"}, {"frequency_cm-1": 248, "symmetry": "B2g", "relative_intensity": null, "raman_active": true, "kinetic_energy": "F 100%", "motion": "stretches Pb–F"}, {"frequency_cm-1": 257, "symmetry": "B3g", "relative_intensity": null, "raman_active": true, "kinetic_energy": "F 100%", "motion": "stretches Pb–F"}, {"frequency_cm-1": 261, "symmetry": "Au", "relative_intensity": null, "raman_active": false, "kinetic_energy": "F 100%", "motion": "stretches Pb–F"}, {"frequency_cm-1": 261, "symmetry": "B2u (∥ b)", "relative_intensity": 13, "raman_active": false, "kinetic_energy": "F 97%", "motion": "stretches Pb–F"}, {"frequency_cm-1": 268, "symmetry": "B1g", "relative_intensity": null, "raman_active": true, "kinetic_energy": "F 100%", "motion": "stretches Pb–F"}, {"frequency_cm-1": 271, "symmetry": "B2g", "relative_intensity": null, "raman_active": true, "kinetic_energy": "F 100%", "motion": "stretches Pb–F"}, {"frequency_cm-1": 274, "symmetry": "B3g", "relative_intensity": null, "raman_active": true, "kinetic_energy": "F 99%", "motion": "stretches Pb–F"}, {"frequency_cm-1": 280, "symmetry": "B1u (∥ c)", "relative_intensity": 22, "raman_active": false, "kinetic_energy": "F 99%", "motion": "stretches Pb–F"}, {"frequency_cm-1": 281, "symmetry": "B3u (∥ a)", "relative_intensity": 21, "raman_active": false, "kinetic_energy": "F 99%", "motion": "stretches Pb–F"}, {"frequency_cm-1": 281, "symmetry": "B1g", "relative_intensity": null, "raman_active": true, "kinetic_energy": "F 99%", "motion": "stretches Pb–F"}, {"frequency_cm-1": 304, "symmetry": "B2u (∥ b)", "relative_intensity": 3, "raman_active": false, "kinetic_energy": "F 97%", "motion": "stretches Pb–F"}, {"frequency_cm-1": 323, "symmetry": "Ag", "relative_intensity": null, "raman_active": true, "kinetic_energy": "F 97%", "motion": "stretches Pb–F"}, {"frequency_cm-1": 348, "symmetry": "Ag", "relative_intensity": null, "raman_active": true, "kinetic_energy": "F 97%", "motion": "stretches Pb–F"}, {"frequency_cm-1": 355, "symmetry": "B2u (∥ b)", "relative_intensity": 0, "raman_active": false, "kinetic_energy": "F 97%", "motion": "stretches Pb–F"}, {"frequency_cm-1": 364, "symmetry": "B2u (∥ b)", "relative_intensity": 2, "raman_active": false, "kinetic_energy": "F 97%", "motion": "stretches Pb–F"}, {"frequency_cm-1": 368, "symmetry": "Ag", "relative_intensity": null, "raman_active": true, "kinetic_energy": "F 94%", "motion": "stretches Pb–F"}]}}, "structure": {"cell": {"a": 6.093, "b": 24.964, "c": 6.018}, "sites": [["Pb", "4c", 0, 0.0465, 0.25], ["Pb", "4c", 0, 0.4414, 0.25], ["Pb", "4c", 0, 0.6737, 0.25], ["Pb", "4c", 0, 0.848, 0.25], ["I", "4c", 0, 0.2502, 0.25], ["F", "4c", 0, 0.9387, 0.25], ["F", "8e", 0.2744, 0, 0], ["F", "16h", 0.2327, 0.3795, 0.5197]], "relaxed_in": "r²SCAN", "starting_structure": "a calculated one from the Materials Project"}, "ground_state": {"method": "r²SCAN", "program": "dft", "energy_above_hull_meV_per_atom": 2, "magnetic_order": "none"}, "notes_on_the_results": {"notes": ["No line or strength counts as a value, since the structure is unstable.", "The Born charges, as means over directions and each element's atoms, are 3.44 for Pb, −1.65 for I and −1.73 for F. A line's dipole needn't follow from the mean Born charges, since their principal values run from −1.90 to −1.25 for I and from −2.68 to −1.19 for F.", "An imaginary frequency means that in r²SCAN the crystal would distort along that vibration. Moving the atoms along the vibration at 35i cm⁻¹ would lower the space group to Cmc2_1."]}, "run_times": {"this_property": ["r²SCAN DFPT Γ-point phonons, permittivity and Born charges with their ground state (24 atoms, 20 k-points, further k-points of its own for the field's response): 2.2 min on 4 vCPUs (AMD EPYC 9R45)."]}}